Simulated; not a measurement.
{"formula": "Mg5Ag4Zn2", "space_group": "P-1", "property": "electric field gradients and quadrupole couplings", "method": {"name": "r²SCAN", "program": "our DFT code", "known_error": "In our tests on 74 crystals, 83 quadrupole couplings of various elements lay typically 10% from the measured ones, and within 25% four times in five, though small ones can be far off."}, "notes": ["The gradients are for atoms at rest. Vzz is the tensor's principal value of largest size. A coupling is the size of eQVzz/h, for the isotope's tabulated quadrupole moment Q (Stone, IAEA, INDC(NDS)-0833, 2021). A site's number counts its element's sites in the structure's order.", "The remaining notes are on the crystal's structure and ground state.", "The crystal's structure is within 0.1 Å of space group C2/m."], "caution": "Some of these results are doubtful; see the notes after them.", "values": {"sites": {"Mg1": {"Vzz_1e21_V_per_m2": 0.61, "asymmetry": 0.71, "isotope": "25Mg", "quadrupole_coupling_size_MHz": 2.92, "highest_NQR_line_MHz": 0.81}, "Mg2": {"Vzz_1e21_V_per_m2": 0.18, "asymmetry": 0.93, "isotope": "25Mg", "quadrupole_coupling_size_MHz": 0.862, "highest_NQR_line_MHz": 0.231}, "Mg3": {"Vzz_1e21_V_per_m2": 0.41, "asymmetry": 0.48, "isotope": "25Mg", "quadrupole_coupling_size_MHz": 2.0, "highest_NQR_line_MHz": 0.575}, "Ag1": {"Vzz_1e21_V_per_m2": -3.42, "asymmetry": 0.09}, "Ag2": {"Vzz_1e21_V_per_m2": 1.71, "asymmetry": 0.26}, "Zn": {"Vzz_1e21_V_per_m2": 0.94, "asymmetry": 0.44, "Vzz_axis": "along its bonds to Mg and Zn", "isotope": "67Zn", "quadrupole_coupling_size_MHz": 2.77, "highest_NQR_line_MHz": 0.802}}}, "structure": {"cell": {"a": 4.631, "b": 5.45, "c": 8.543, "alpha": 85.92, "beta": 89.86, "gamma": 65.24}, "sites": [["Mg", "1a", 0, 0, 0], ["Mg", "2i", 0.2865, 0.4284, 0.8946], ["Mg", "2i", 0.3561, 0.288, 0.5406], ["Ag", "2i", 0.1668, 0.6654, 0.2753], ["Ag", "2i", 0.4397, 0.1219, 0.1974], ["Zn", "2i", 0.0801, 0.8392, 0.6333]], "relaxed_in": "r²SCAN", "starting_structure": "a calculated one from the Alexandria database"}, "ground_state": {"method": "r²SCAN", "program": "our DFT code", "energy_above_hull_meV_per_atom": 71, "magnetic_order": "none"}, "repeats": [{"of": "a calculation of field gradients", "report": ["Electric field gradients at Zn, by VASP in r²SCAN, for the crystal at rest. Vzz is the tensor's principal value of largest size, in 10²¹ V/m², and η its asymmetry. C_Q is the size of eQVzz/h, for ⁶⁷Zn, which has spin 5/2 and Q = +122 mb. Every atom is held where it was in our DFT code's calculation of the field gradients.", "Zn: Vzz = +0.92 along its bonds to Mg and Zn and η = 0.45, so ⁶⁷Zn has C_Q = 2.70 MHz and its highest NQR line at 0.782 MHz. A coarser mesh of k-points changes it by 14%.", "Vzz at other sites: Mg1 +0.68, Mg2 +0.21 (with η = 0.92, so of unsure sign), Mg3 +0.46, Ag1 −3.17, Ag2 +1.57.", "In our tests in r²SCAN, gradients of under 10²¹ V/m² differed between the two codes by 0.09 × 10²¹ or more at one site in ten.", "The number of sites follows from the structure, which the repeat holds, so it isn't checked."]}], "notes_on_the_results": {"notes": ["At Zn, a coarser mesh of k-points changes the gradient by 14%.", "At Mg1, Mg2, Mg3, Ag1 and Ag2, a coarser mesh of k-points may change the gradient by up to a quarter, or by 0.04 × 10²¹ V/m² where it is small.", "Where the asymmetry is near 1, Vzz's sign and axis say little."]}, "run_times": {"this_property": ["Our DFT code, r²SCAN single point with electric field gradients, 2 runs (11 atoms): 21 s (486 k-points) and 38 s (1,080 k-points) on 16 vCPUs (AMD EPYC)."]}}